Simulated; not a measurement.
{"formula": "Cs3K3CaBr8", "space_group": "R-3m", "property": "refractive index and optical absorption", "method": {"name": "r²SCAN+rVV10 by independent particles, moved to HSE06's gap, without excitons, local fields, phonons or spin–orbit coupling", "program": "dft", "known_error": "In our tests on 54 crystals with direct gaps over 1.2 eV, it missed the refractive index measured below the gap by 3% on average, while Abbe numbers were about a quarter too high, and absorption near the edge was often only half the measured."}, "notes": ["The onsets rest on HSE06's gap, which is too narrow in such halides, and leave out excitons, which lower a real edge and so take back part of that error. In our tests on five, that gap lay from 1.5 eV under the measured edge of absorption to 0.3 above it.", "The remaining notes are on the crystal's structure and ground state.", "The gap of a halide in r²SCAN+rVV10 is typically 25 to 35% too narrow, by our tests."], "caution": "Some of these results are doubtful; see the notes after them.", "values": {"refractive_index_at_long_wavelengths": 1.61, "electronic_permittivity": 2.58, "refractive_index_at_589_nm": 1.63, "refractive_index_at_589_nm_by_polarisation": {"across c": 1.63, "along c": 1.64}, "birefringence_at_long_wavelengths": 0.011, "birefringence_at_589_nm": 0.012, "abbe_number": 38, "onset_of_direct_absorption_at_1_per_μm_eV": 5.6, "onset_above_band_gap_eV": 0.02, "onset_of_direct_absorption_at_10_per_μm_eV": 6.46, "direct_absorption_at_589_nm_per_μm": 0, "efficiency_of_an_ideal_solar_cell_0.5_μm_thick_by_direct_absorption_percent": 0.0}, "structure": {"cell": {"a": 9.362, "c": 24.827}, "sites": [["Cs", "9d", 0.5, 0, 0.5], ["K", "9e", 0.5, 0, 0], ["Ca", "3a", 0, 0, 0], ["Br", "6c", 0, 0, 0.2599], ["Br", "18h", 0.1488, 0.8512, 0.0664]], "relaxed_in": "r²SCAN+rVV10", "starting_structure": "a calculated one from the Alexandria database"}, "ground_state": {"method": "r²SCAN+rVV10", "program": "dft", "energy_above_hull_meV_per_atom": 38, "magnetic_order": "none"}, "notes_on_the_results": {"notes": ["Every transition is moved up by 0.65 eV, which makes the least direct gap 5.58 eV, as in HSE06. That is also its band gap.", "The transition across r²SCAN+rVV10's least direct gap, at Γ, is allowed: its Kane energy 2|p|²/m is 5.37 eV, as a mean over polarisations (4.8 across c and 6.5 along c). That is summed over the 3 transitions within about 0.03 eV of the lowest.", "Up to 13 eV, the mean ε₂, smoothed by 0.1 eV, has peaks of 3.4 at 8.4 eV and 3.4 at 9.7 eV.", "Spin–orbit coupling, which is left out, narrows the least direct gap by 0.17 eV, and may move the onsets by as much."]}, "run_times": {"this_property": ["HSE06 single point (15 atoms, 2×2×2 k-mesh): 10 s on 16 vCPUs (Intel Xeon).", "r²SCAN+rVV10 single point with independent-particle optics (15 atoms, 3×3×3 k-mesh, 169 bands, k·p interpolation between the k-points): 76 s on 4 vCPUs (Intel Xeon).", "r²SCAN+rVV10 single point with independent-particle optics (15 atoms, 3×3×3 k-mesh, 1 k-point for the optics, 60 empty bands): 67 s on 4 vCPUs (Intel Xeon).", "Together these used 12 vCPU-minutes."]}}